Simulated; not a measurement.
{"formula": "Y4AgGa3", "space_group": "P4/mmm", "property": "plasma frequency and Fermi velocity", "method": {"name": "r²SCAN", "program": "The DFT code and BoltzTraP2 26.3.1", "known_error": "In our tests on 28 metals, its plasma frequencies missed the measured ones by 13% in the median and were mostly too high, most of all in the magnets Fe and FeSn, at 1.7 and 2.6 times the measured."}, "notes": ["BoltzTraP2 interpolated the bands from 275 irreducible k-points. The sums over the Fermi surface are at 300 K, without spin–orbit coupling. The plasma frequency is Drude's, unscreened. All electrons are taken to have one mean free path λ, which isn't calculated. Correlations that make electrons heavier are left out."], "structure": {"cell": {"a": 5.047, "c": 7.248}, "sites": [["Y", "4i", 0, 0.5, 0.2524], ["Ag", "1a", 0, 0, 0], ["Ga", "1b", 0, 0, 0.5], ["Ga", "1c", 0.5, 0.5, 0], ["Ga", "1d", 0.5, 0.5, 0.5]], "relaxed_in": "r²SCAN", "starting_structure": "a calculated one from the Alexandria database"}, "values": {"plasma_frequency_eV": 3.07, "rms_fermi_velocity_1e5_m_per_s": 4.01, "resistivity_times_mean_free_path_1e-16_ohm_m2": 23.8, "lowest_plasma_frequency_eV": 2.94, "highest_plasma_frequency_eV": 3.31, "resistivity_times_mean_free_path_along_best_axis_1e-16_ohm_m2": 21.0, "resistivity_times_mean_free_path_along_worst_axis_1e-16_ohm_m2": 25.5}, "ground_state": {"method": "r²SCAN", "program": "dft", "energy_above_hull_meV_per_atom": 69, "magnetic_order": "none"}, "notes_on_the_results": {"notes": ["The plasma frequency is 2.94 eV in the ab plane and 3.31 along c, with a root mean square of 3.07. On their own k-mesh, these sums have 0.52 states per eV and atom at the Fermi level.", "The resistivity times λ is 25.5 × 10⁻¹⁶ Ω m² in the ab plane and 21.0 along c, with a harmonic mean of 23.8."]}, "run_times": {"this_property": ["r²SCAN single point with band energies, 2 runs (8 atoms, 256 k-points): 16 s (bands at 50 k-points) and 18 s (bands at 120 k-points) on 4 vCPUs (AMD EPYC).", "r²SCAN single point with band energies, 3 runs (8 atoms, 256 k-points): from 10 s to 10 s (both of those: bands at 320 k-points) on 16 vCPUs (AMD EPYC), summing to 30 s.", "BoltzTraP2, band interpolation and Boltzmann transport, 3 runs (8 atoms, 5 bands): from 4 s (120 irreducible k-points) to 5 s (275 irreducible k-points) on 4 vCPUs (AMD EPYC), summing to 14 s.", "Together these used 11 vCPU-minutes."]}}